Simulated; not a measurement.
{"formula": "LaSc5Al4", "space_group": "P4/mmm", "property": "optical response and colour of a metal", "method": {"name": "r²SCAN", "program": "dft", "known_error": "In our tests on 21 metals, its reflectance near 633 nm missed the measured one by 4 percentage points in the median, but by 19 to 28 in copper, TiN and AuAl₂, and in an earlier test by 38 in VN."}, "notes": ["The spectrum is that of independent particles, without local fields or spin–orbit coupling. The free electrons' damping isn't calculated, but taken as 0.1 eV. The transitions between bands are smeared by 0.1 eV, and their lifetimes, which would smooth peaks and dips, are left out.", "A reflectance is a flat surface's at normal incidence, and the colour is that of its mirror reflection in daylight. They and ε are means over polarisations. The film is free-standing and has that mean ε, and the sunlight is AM1.5G. The sphere is far smaller than the wavelength, and a value for a range is a mean over photon energy.", "r²SCAN misplaces the f levels of La, so the transitions from or to them are unreliable.", "The lowest plasmon is taken as the first energy at which ε₁ rises through zero with an ε₂ under 2, or under 5 if that zero is sharp. The strongest peak of energy loss can lie far higher. Over 8 eV ε₁ often grazes zero, so the plasmon can be many eV wide, and another zero could have counted. Its energy hasn't been tested against measurement."], "structure": {"cell": {"a": 3.373, "c": 18.873}, "sites": [["La", "1a", 0, 0, 0], ["Sc", "1d", 0.5, 0.5, 0.5], ["Sc", "2h", 0.5, 0.5, 0.1402], ["Sc", "2h", 0.5, 0.5, 0.3216], ["Al", "2g", 0, 0, 0.2301], ["Al", "2g", 0, 0, 0.4107]], "relaxed_in": "r²SCAN", "starting_structure": "a calculated one from the Alexandria database"}, "values": {"unscreened_plasma_energy_of_free_electrons_eV": 3.0, "least_unscreened_plasma_energy_over_polarisations_eV": 2.4, "polarisation_of_plasmon_and_onset": "across c", "lowest_plasmon_eV": 13.46, "interband_onset_eV": null, "reflectance_percent": {"450 nm": 58, "550 nm": 62, "633 nm": 62, "650 nm": 62}, "permittivity_at_633_nm": {"ε1": -5.0, "ε2": 28}, "interband_ε2": {"0.5 eV": 49, "0.75 eV": 33, "1 eV": 33, "1.25 eV": 30, "1.5 eV": 32, "2 eV": 27, "3 eV": 12, "5 eV": 5.3}, "plasmonic_quality_−ε1/ε2_at_633_nm": 0.18, "colour_CIELAB": {"L*": 83, "a*": -1, "b*": 3, "C*": 3}, "sunlight_absorbed_by_an_opaque_piece_percent": 40, "daylight_through_a_10_nm_film_percent": 19, "width_of_hyperbolic_range_eV": 0.0, "absorption_of_a_small_sphere_in_water_um2_per_um3": {"400 to 700 nm": 15, "700 to 1350 nm": 4.0}, "mean_interband_ε2_from_800_to_2500_nm": 34}, "ground_state": {"method": "r²SCAN", "program": "dft", "energy_above_hull_meV_per_atom": 48, "magnetic_order": "none"}, "notes_on_the_results": {"notes": ["The free electrons' plasma energy is 3.00 eV (3.3 across c and 2.4 along c). The plasmon is given for light polarised across c, where the crystal conducts best. That polarisation's ε₁ first rises through zero at 0.81 eV, but with an ε₂ of 32 that is too damped to count as a plasmon. The lowest zero that is sharp, or has little loss, is the plasmon at 13.46 eV. By axis, the lowest plasmons are: none under 8 eV (a zero at 0.81 eV is too damped) across c and 5.09 eV (a zero at 0.35 eV is too damped) along c.", "Up to 8 eV, the mean ε₂ of the transitions between bands has a local peak of 8.9 at 6.2 eV. For light polarised across c, the ε₂ of the transitions between bands is already over 1 at 0.3 eV, the lowest energy that is looked at, so no onset is given. A clear window, in which it stays under 1 just above the plasmon, is looked for only where the plasmon lies under 5 eV.", "At 633 nm, depending on the polarisation, it reflects 61% across c and 65% along c, a contrast of 3 points by the unrounded values.", "The absorption of a small sphere of it in water has no strong, clear peak between 0.5 and 5 eV, but rises to 87 μm² per μm³ by 5 eV. The sphere's plasmon needs ε₁ near −3.5 and a small ε₂.", "From 5.09 eV to 5.39 eV, ε₁ is negative for one polarisation and positive for another, and that is the widest of several such stretches. But to count as hyperbolic it has to be larger in size than ε₂ in both, and no such range is 0.05 eV wide. Within that stretch it comes nearest at 5.20 eV, where ε is −0.96 + 5.2i across c and 0.81 + 5.9i along c."]}, "run_times": {"this_property": ["r²SCAN single point with independent-particle optics (10 atoms, 324 k-points, 162-point k-mesh for the optics, 141 bands, k·p interpolation between the k-points): 65 s on 4 vCPUs (AMD EPYC)."]}}